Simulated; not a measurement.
{"formula": "Sc3AuGe3", "space_group": "C2/m", "property": "plasma frequency and Fermi velocity", "method": {"name": "r²SCAN", "program": "The DFT code and BoltzTraP2 26.3.1", "known_error": "In our tests on 28 metals, its plasma frequencies missed the measured ones by 13% in the median and were mostly too high, most of all in the magnets Fe and FeSn, at 1.7 and 2.6 times the measured."}, "notes": ["BoltzTraP2 interpolated the bands from 1796 irreducible k-points. The sums over the Fermi surface are at 300 K, without spin–orbit coupling. The plasma frequency is Drude's, unscreened. All electrons are taken to have one mean free path λ, which isn't calculated. Correlations that make electrons heavier are left out."], "values": {"plasma_frequency_eV": 2.18, "rms_fermi_velocity_1e5_m_per_s": 2.85, "resistivity_times_mean_free_path_1e-16_ohm_m2": 32.2, "lowest_plasma_frequency_eV": 1.88, "highest_plasma_frequency_eV": 2.63, "resistivity_times_mean_free_path_along_best_axis_1e-16_ohm_m2": 21.8, "resistivity_times_mean_free_path_along_worst_axis_1e-16_ohm_m2": 42.7}, "structure": {"cell": {"a": 10.226, "b": 4.124, "c": 13.275, "beta": 109.15}, "sites": [["Sc", "4i", 0.0201, 0, 0.3724], ["Sc", "4i", 0.1037, 0, 0.9264], ["Sc", "4i", 0.2319, 0, 0.2201], ["Au", "4i", 0.2682, 0, 0.6164], ["Ge", "4i", 0.3744, 0, 0.4529], ["Ge", "4i", 0.3768, 0, 0.9254], ["Ge", "4i", 0.4939, 0, 0.7775]], "relaxed_in": "r²SCAN", "starting_structure": "a calculated one from the Alexandria database"}, "ground_state": {"method": "r²SCAN", "program": "dft", "energy_above_hull_meV_per_atom": 51, "magnetic_order": "none"}, "notes_on_the_results": {"notes": ["The plasma frequency is 2.63 eV at 3° from c, 1.94 at 3° from the normal to the bc plane and 1.88 along b, with a root mean square of 2.18. On their own k-mesh, these sums have 0.42 states per eV and atom at the Fermi level.", "The resistivity times λ is 21.8 × 10⁻¹⁶ Ω m² along c, 41.8 normal to the bc plane and 42.7 along b, with a harmonic mean of 32.2."]}, "run_times": {"this_property": ["r²SCAN single point with band energies, 8 runs (14 atoms, 200 k-points): from 19 s (bands at 238 k-points) to 1.7 min (bands at 898 k-points) on 16 vCPUs, summing to 6.1 min.", "BoltzTraP2, band interpolation and Boltzmann transport, 4 runs (14 atoms, 7 bands): from 3 s (82 irreducible k-points) to 12 s (1,796 irreducible k-points) on 4 vCPUs (AMD EPYC), summing to 22 s.", "Together these used 99 vCPU-minutes."]}}